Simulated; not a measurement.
{"formula": "C26H48Cl2P2Pd", "space_group": "P1", "property": "refractive index and optical absorption", "method": {"name": "r²SCAN+rVV10 by independent particles, moved to HSE06's gap, without excitons, local fields, phonons or spin–orbit coupling", "program": "dft", "known_error": "In our tests on three crystals of molecules or rare-gas atoms the refractive index was 6 to 9% too high, partly because their relaxed cells are denser than the measured ones."}, "notes": ["If this gap lies between the filled and the empty d levels of Pd, excitations within that shell can absorb light far below it.", "The onsets rest on HSE06's gap, which is too narrow in such crystals, and leave out excitons, which lower a real edge and so take back much of that error, or reverse it. In our two tests, that gap lay 0.3 and 0.4 eV above the measured edge of absorption.", "Coordinates of k are in the reciprocal axes of the conventional cell.", "The remaining notes are on the crystal's structure and ground state.", "In a crystal of molecules, the gap in r²SCAN+rVV10 was typically 35 to 45% narrower than by G₀W₀ in our tests."], "caution": "Some of these results are doubtful; see the notes after them.", "structure": {"cell": {"a": 7.286, "b": 9.201, "c": 10.705, "alpha": 94.21, "beta": 108.22, "gamma": 100.04}, "sites": [["Pd", "1a", 0.0006, 0.0037, 0.0005], ["C", "1a", 0.0304, 0.3908, 0.2005], ["C", "1a", 0.0462, 0.8363, 0.5873], ["C", "1a", 0.083, 0.2171, 0.6678], ["C", "1a", 0.1205, 0.7067, 0.1691], ["C", "1a", 0.1787, 0.3564, 0.6238], ["C", "1a", 0.201, 0.5003, 0.3034], ["C", "1a", 0.2337, 0.1686, 0.7836], ["C", "1a", 0.2687, 0.4833, 0.7387], ["C", "1a", 0.2847, 0.6273, 0.2397], ["C", "1a", 0.3255, 0.2961, 0.8995], ["C", "1a", 0.3425, 0.9961, 0.3788], ["C", "1a", 0.342, 0.8076, 0.9979], ["C", "1a", 0.3596, 0.9153, 0.8991], ["C", "1a", 0.4103, 0.9865, 0.2569], ["C", "1a", 0.4187, 0.4358, 0.8547], ["C", "1a", 0.4872, 0.1428, 0.2297], ["C", "1a", 0.51, 0.0837, 0.4997], ["C", "1a", 0.5877, 0.2388, 0.4732], ["C", "1a", 0.6539, 0.2292, 0.3517], ["C", "1a", 0.6763, 0.6571, 0.5994], ["C", "1a", 0.7605, 0.6195, 0.4902], ["C", "1a", 0.8386, 0.7399, 0.7256], ["C", "1a", 0.8689, 0.4688, 0.1262], ["C", "1a", 0.8804, 0.7579, 0.4615], ["C", "1a", 0.9509, 0.5977, 0.0631], ["C", "1a", 0.9589, 0.8781, 0.6945], ["P", "1a", 0.1397, 0.9965, 0.8424], ["P", "1a", 0.2175, 0.8746, 0.1091], ["H", "1a", 0.0202, 0.1288, 0.5831], ["H", "1a", 0.0689, 0.3889, 0.5407], ["H", "1a", 0.0586, 0.7502, 0.2413], ["H", "1a", 0.0851, 0.3375, 0.1281], ["H", "1a", 0.1338, 0.9344, 0.5659], ["H", "1a", 0.1461, 0.7606, 0.6228], ["H", "1a", 0.1496, 0.5135, 0.771], ["H", "1a", 0.1504, 0.5473, 0.381], ["H", "1a", 0.2089, 0.3198, 0.9376], ["H", "1a", 0.215, 0.0497, 0.3571], ["H", "1a", 0.2949, 0.3305, 0.5862], ["H", "1a", 0.2508, 0.6992, 0.9471], ["H", "1a", 0.3179, 0.4435, 0.3532], ["H", "1a", 0.2928, 0.8848, 0.4011], ["H", "1a", 0.3542, 0.1408, 0.7512], ["H", "1a", 0.3376, 0.5826, 0.7065], ["H", "1a", 0.3456, 0.5816, 0.1673], ["H", "1a", 0.3648, 0.202, 0.2031], ["H", "1a", 0.3888, 0.8634, 0.8139], ["H", "1a", 0.4068, 0.7051, 0.3145], ["H", "1a", 0.4367, 0.2622, 0.9805], ["H", "1a", 0.4614, 0.09, 0.5864], ["H", "1a", 0.4804, 0.5257, 0.9384], ["H", "1a", 0.4854, 1.0082, 0.9452], ["H", "1a", 0.4696, 0.302, 0.4554], ["H", "1a", 0.4879, 0.7912, 0.0561], ["H", "1a", 0.5332, 0.9276, 0.2767], ["H", "1a", 0.5432, 0.4131, 0.8247], ["H", "1a", 0.5421, 0.135, 0.146], ["H", "1a", 0.5683, 0.7276, 0.5645], ["H", "1a", 0.6312, 0.0235, 0.5247], ["H", "1a", 0.5968, 0.5555, 0.6218], ["H", "1a", 0.7062, 0.3403, 0.3304], ["H", "1a", 0.6422, 0.5634, 0.3999], ["H", "1a", 0.708, 0.2994, 0.5606], ["H", "1a", 0.7785, 0.1725, 0.3709], ["H", "1a", 0.754, 0.3881, 0.0495], ["H", "1a", 0.7747, 0.7729, 0.8005], ["H", "1a", 0.7849, 0.8355, 0.4222], ["H", "1a", 0.8004, 0.5128, 0.1948], ["H", "1a", 0.8352, 0.6564, 0.0148], ["H", "1a", 0.8567, 0.5403, 0.522], ["H", "1a", 0.8561, 0.9514, 0.657], ["H", "1a", 0.9359, 0.6648, 0.7682], ["H", "1a", 0.9414, 0.7286, 0.3843], ["H", "1a", 0.9612, 0.2398, 0.7], ["H", "1a", 0.9698, 0.3002, 0.246], ["H", "1a", 1.0031, 0.5518, 0.9859], ["Cl", "1a", 0.7816, 0.1468, 0.8738], ["Cl", "1a", 0.8432, 0.9744, 0.1646]], "relaxed_in": "r²SCAN+rVV10", "starting_structure": "a measured one from the Crystallography Open Database"}, "values": {"refractive_index_at_long_wavelengths": 1.71, "electronic_permittivity": 2.91, "refractive_index_at_589_nm": 1.73, "refractive_index_at_589_nm_by_polarisation": {"at 46° from b": 1.68, "at 22° from a": 1.74, "at 30° from c": 1.77}, "birefringence_at_long_wavelengths": 0.068, "birefringence_at_589_nm": 0.081, "abbe_number": 38, "onset_of_direct_absorption_at_1_per_μm_eV": 4.52, "onset_above_band_gap_eV": 0.13, "onset_of_direct_absorption_at_10_per_μm_eV": 4.53, "direct_absorption_at_589_nm_per_μm": 0, "efficiency_of_an_ideal_solar_cell_0.5_μm_thick_by_direct_absorption_percent": 0.0}, "ground_state": {"method": "r²SCAN+rVV10", "program": "dft", "energy_above_hull_meV_per_atom": 45, "magnetic_order": "none"}, "notes_on_the_results": {"notes": ["Every transition is moved up by 1.03 eV, which makes the least direct gap 4.52 eV, as in HSE06. The band gap in HSE06 is 4.39 eV, and without phonons nothing is absorbed between the two.", "The transition across r²SCAN+rVV10's least direct gap, at the zone-boundary point k = (0, 0, 0.5), is weak: its Kane energy 2|p|²/m is 0.37 eV, as a mean over polarisations. The first transition at that point whose mean Kane energy is 1 eV or more lies 1.10 eV higher. But absorption is strong just above that gap, so the transition across the least direct gap doesn't describe the edge.", "Some polarisation reaches 1 per μm at 4.52 eV, but from 5.10 to 5.57 eV none does, and only at 5.65 eV do they all. The first polarisation lies at 27° from c and the last at 55° from b, 75° apart. In between, the strongest absorption falls back to 0.00 per μm, at 5.31 eV.", "Up to 12 eV, the mean ε₂, smoothed by 0.1 eV, has peaks of 0.97 at 4.6 eV and 2.7 at 5.9 eV.", "A weaker band lies below the main absorption, and the onset at 1 per μm may be either's.", "The remaining notes are on the crystal's structure and ground state.", "Its volume ends 5% smaller than in the measured structure from which it began. The calculation leaves out thermal and zero-point expansion."]}, "run_times": {"this_property": ["HSE06 single point with band energies (79 atoms, 12 k-points, bands at 7 k-points): 67 s on 32 vCPUs (Intel Xeon).", "r²SCAN+rVV10 single point with independent-particle optics (79 atoms, 32 k-points, 275 bands, k·p interpolation between the k-points): 78 s on 16 vCPUs (AMD EPYC).", "r²SCAN+rVV10 single point with independent-particle optics (79 atoms, 32 k-points, 1 k-point for the optics, 111 empty bands): 80 s on 16 vCPUs (Intel Xeon).", "Together these used 78 vCPU-minutes."]}}